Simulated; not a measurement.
{"material": "amorphous SiO₂/largely crystalline HfO₂ with an oxide layer of 50% In and 50% Ti", "family": "dipole layers between amorphous silica and largely crystalline hafnia", "design": {"dopant": "In", "codopant": "Ti", "share": 50}, "added_cations_1e14_per_cm2": {"In": 3.63, "Ti": 3.63}, "method": "Learned potentials made this structure. NEP89 quenched the two films, and PET-MAD relaxed them, and then, with every mass set to 25 u, melted the middle of the stack at 5000 K, held it at 3200 K for 4.5 ps, cooled it to 1400 K in 9 ps and then to 100 K, and relaxed it. r²SCAN at 500 eV (PAW, Γ point, dipole correction) then relaxed it for up to 12 steps, towards 0.12 eV/Å. Atoms tagged 0 stayed where the potentials put them, and those tagged 2 moved as one body. The undoped stacks' and crystalline oxides' values were calculated beforehand in the DFT code, with the same PAW files. A threshold shift is the vacuum step of a blank, which is the same stack with a layer of HfO₂, less this stack's.", "check_against_measurements": "This method missed its check: for six elements, differences between mean shifts were 0.32 V off, where 0.25 was allowed and predicting no change gives 0.44. That supports a large change's direction, and not its size. The other quantities are unchecked. No measured shift was compared for In. Measured with Ti alone, in other stacks: about +0.25 V for 1 nm of its oxide (Maeng et al., Applied Physics Letters 96, 082905, 2010).", "limits": "There is no silicon channel, gate metal or fixed charge, and the layer was put at the interface by hand. The potentials have no explicit long-range electrostatics. PET-MAD's energies favour large dipoles more than r²SCAN's do, so it probably exaggerates differences between layers. The slab's free faces can set its gap. The melt's height is fixed by an assumed volume for each oxide, which the added thickness mostly repeats.", "note": "This is one small glass. Its step scatters from glass to glass by 0.6 to 1.2 V, depending on the layer, so only the mean of many is a prediction. A state's shares are as the DFT code divides it among the atoms, and another division would give other shares.", "zero_of_the_shifts": "The blank only adds HfO₂ to HfO₂, which should shift nothing, yet its vacuum step lies 0.26 ± 0.05 V from that of the stack with no layer, for an unknown cause. So the zero of these shifts is unsure by about that much, and those from the blank were mostly more negative than the measured ones. This layer's mean shift is negative from the blank and positive from the stack with no layer, so the calculation doesn't show which way it moves a threshold.", "threshold_shift_of_all_cells_V": {"mean": -0.048, "standard_error": 0.059, "cells": 126, "mean_from_the_stack_with_no_layer": 0.223}, "r2SCAN": {"vacuum_step_hafnia_less_silica_eV": -1.919, "slab_gap_eV": 2.804, "highest_filled_state_shares": {"O": 0.95, "Si": 0.02, "Hf": 0.02, "Ti": 0.0, "In": 0.01}, "lowest_empty_state_shares": {"O": 0.21, "Si": 0.01, "Hf": 0.04, "Ti": 0.74, "In": 0.0}, "threshold_shift_V": 0.065, "largest_force_left_eV_per_angstrom": 0.124, "dopants": {"In": {"effective_coordination_number": 4.3, "oxygen_bond_angstrom": 2.1, "share_of_its_oxygens_on_Si": 0.21, "share_of_its_oxygens_on_Hf": 0.84}, "Ti": {"effective_coordination_number": 4.93, "oxygen_bond_angstrom": 1.914, "share_of_its_oxygens_on_Si": 0.26, "share_of_its_oxygens_on_Hf": 0.84}}, "Si_O_Si_bridges": 43, "oxygens_on_one_Si": 10, "O_O_bonds": 0}, "structure_from_the_learned_potentials": {"cell_angstrom": [10.5, 10.5, 29.0], "elements": "O O O O O O O O O O Si O O Si O Si O Si Si Si O O Si O Si Si O O O O O O O O O Si Si Si Si O O O O Si Si Si Si O O O O O O Si O Si Si Si O Si Si O O O Si O O O O O O O Hf O O Hf O O O Hf Hf O Hf O Hf Hf Hf Hf O Hf O O Hf O O O Hf Hf Hf O O O O O O O O O O O O Hf Hf O Hf Hf O O O Hf O O Hf O O O O O Hf O O O O O O Hf O O Hf O O O O Hf O O O Ti In O O In Ti O O O Ti O O In O Ti O In O O", "tags": "0000001010011001100101110011100000010111111100110101001010111010101111111112112222111122112121221122222111122212112212111111212121221221221122221111111111111111111111", "positions_angstrom": [[5.554, 1.892, 6.314], [6.562, 4.452, 5.806], [10.26, 9.547, 7.752], [0.335, 1.472, 8.87], [4.855, 10.169, 7.679], [3.696, 0.195, 5.338], [8.626, 4.552, 12.031], [0.95, 10.071, 5.425], [1.142, 8.42, 12.461], [6.982, 8.707, 7.78], [5.445, 3.518, 6.608], [3.048, 7.656, 14.141], [4.624, 1.22, 11.426], [2.313, 3.588, 6.242], [0.058, 5.784, 8.017], [3.506, 6.935, 9.574], [0.867, 3.973, 13.883], [0.138, 5.9, 6.403], [1.889, 1.726, 8.474], [4.162, 6.475, 13.924], [4.656, 7.613, 8.584], [0.409, 7.092, 10.353], [1.432, 7.838, 13.936], [8.085, 3.778, 9.601], [2.177, 0.62, 5.798], [10.296, 10.442, 9.08], [3.33, 5.11, 13.678], [0.918, 7.74, 17.404], [9.503, 2.249, 11.182], [8.821, 9.131, 5.721], [3.919, 3.954, 6.15], [5.776, 3.847, 8.198], [0.394, 7.495, 6.053], [2.238, 0.575, 7.406], [6.264, 9.827, 5.538], [5.812, 0.138, 11.355], [7.304, 8.705, 6.166], [3.076, 1.651, 11.368], [0.756, 5.8, 9.438], [7.998, 8.677, 14.496], [8.847, 0.095, 9.728], [6.492, 5.821, 10.156], [2.834, 8.148, 10.423], [2.401, 3.787, 13.483], [7.601, 5.665, 6.248], [6.919, 4.729, 9.002], [8.693, 0.833, 11.183], [5.882, 9.908, 12.835], [7.612, 5.646, 7.871], [4.053, 5.802, 10.594], [9.173, 5.46, 5.802], [9.227, 10.359, 12.315], [2.057, 3.175, 7.789], [10.387, 9.056, 6.209], [0.782, 9.709, 10.132], [5.102, 0.3, 6.194], [5.429, 5.735, 11.402], [5.566, 8.991, 8.544], [2.309, 6.041, 8.929], [1.278, 8.374, 10.851], [9.257, 3.781, 10.742], [7.103, 7.134, 5.711], [5.156, 6.794, 12.652], [1.957, 2.213, 5.376], [7.308, 4.346, 12.975], [1.336, 4.87, 5.892], [5.714, 9.569, 10.09], [5.901, 4.388, 12.138], [2.755, 3.113, 12.041], [0.148, 4.508, 10.248], [2.773, 1.69, 9.792], [7.105, 1.089, 11.24], [4.803, 10.336, 17.004], [5.854, 8.984, 15.862], [8.43, 7.208, 20.006], [1.535, 7.078, 22.13], [5.449, 9.576, 18.855], [8.357, 1.583, 20.074], [8.534, 5.712, 23.606], [10.285, 4.413, 23.234], [5.037, 1.829, 22.133], [5.037, 5.71, 23.602], [10.351, 7.913, 19.26], [3.636, 6.712, 17.961], [0.259, 2.484, 16.495], [10.201, 0.792, 19.307], [6.783, 9.662, 23.232], [6.788, 4.416, 23.233], [9.027, 6.293, 15.929], [6.776, 2.795, 19.296], [6.783, 8.189, 21.84], [10.142, 2.694, 18.45], [1.534, 1.827, 22.134], [1.755, 7.283, 19.97], [1.534, 8.518, 23.655], [8.533, 0.46, 23.609], [1.771, 5.749, 17.868], [3.591, 8.089, 19.398], [10.283, 9.664, 23.233], [3.286, 2.939, 21.848], [10.285, 2.939, 21.846], [8.532, 8.519, 23.652], [5.038, 3.269, 23.659], [6.632, 6.509, 17.401], [10.49, 0.521, 17.261], [8.051, 4.367, 19.625], [7.2, 2.002, 17.62], [5.031, 0.46, 23.605], [10.285, 8.189, 21.843], [3.285, 8.19, 21.843], [0.932, 9.101, 14.905], [8.534, 7.077, 22.127], [3.044, 2.612, 19.174], [5.09, 6.374, 15.28], [5.034, 7.078, 22.128], [3.286, 4.413, 23.235], [1.536, 1.678, 20.02], [1.536, 5.708, 23.603], [3.058, 10.408, 15.871], [6.887, 6.017, 19.391], [5.591, 4.518, 18.693], [2.013, 4.337, 19.308], [7.287, 7.012, 15.375], [5.587, 3.789, 16.083], [8.536, 3.27, 23.659], [4.423, 1.773, 17.685], [10.282, 5.66, 21.647], [5.557, 1.05, 15.424], [8.535, 1.827, 22.134], [4.968, 2.169, 20.06], [1.534, 3.267, 23.662], [3.277, 0.411, 21.648], [3.375, 4.512, 16.877], [3.285, 5.662, 21.648], [10.28, 0.411, 21.649], [1.453, 9.629, 17.024], [5.034, 8.518, 23.656], [6.782, 0.412, 21.648], [7.272, 2.451, 15.626], [2.181, 2.367, 17.247], [1.532, 0.459, 23.607], [6.786, 5.661, 21.645], [6.788, 2.94, 21.845], [3.283, 9.665, 23.233], [0.458, 1.248, 14.863], [8.985, 9.564, 19.177], [7.233, 2.95, 13.718], [5.054, 5.38, 17.013], [10.184, 4.252, 19.817], [2.241, 0.534, 12.18], [7.408, 5.603, 14.0], [7.129, 9.703, 19.901], [3.903, 2.822, 16.232], [0.602, 6.538, 14.287], [10.4, 5.94, 18.714], [9.12, 3.441, 15.682], [6.578, 10.046, 14.526], [8.019, 0.656, 15.071], [3.072, 2.645, 14.552], [9.662, 10.182, 14.24], [3.204, 9.484, 18.047], [10.176, 5.136, 15.092], [5.249, 7.136, 20.052], [2.297, 0.636, 14.144], [0.783, 4.652, 16.471], [0.939, 9.648, 19.124]]}, "structure_after_r2SCAN": {"cell_angstrom": [10.5, 10.5, 29.0], "elements": "O O O O O O O O O O Si O O Si O Si O Si Si Si O O Si O Si Si O O O O O O O O O Si Si Si Si O O O O Si Si Si Si O O O O O O Si O Si Si Si O Si Si O O O Si O O O O O O O Hf O O Hf O O O Hf Hf O Hf O Hf Hf Hf Hf O Hf O O Hf O O O Hf Hf Hf O O O O O O O O O O O O Hf Hf O Hf Hf O O O Hf O O Hf O O O O O Hf O O O O O O Hf O O Hf O O O O Hf O O O Ti In O O In Ti O O O Ti O O In O Ti O In O O", "tags": "0000001010011001100101110011100000010111111100110101001010111010101111111112112222111122112121221122222111122212112212111111212121221221221122221111111111111111111111", "positions_angstrom": [[5.554, 1.892, 6.314], [6.562, 4.452, 5.806], [10.26, 9.547, 7.752], [0.335, 1.472, 8.87], [4.855, 10.169, 7.679], [3.696, 0.195, 5.338], [8.723, 4.524, 11.976], [0.95, 10.071, 5.425], [1.175, 8.332, 12.481], [6.982, 8.707, 7.78], [5.445, 3.518, 6.608], [3.143, 7.373, 14.08], [4.656, 1.105, 11.472], [2.313, 3.588, 6.242], [0.058, 5.784, 8.017], [3.541, 6.907, 9.594], [1.319, 3.479, 14.308], [0.138, 5.9, 6.403], [1.889, 1.726, 8.474], [4.342, 6.267, 13.957], [4.656, 7.613, 8.584], [0.438, 7.042, 10.352], [1.525, 7.518, 13.863], [8.101, 3.762, 9.567], [2.177, 0.62, 5.798], [10.296, 10.442, 9.08], [3.598, 4.848, 13.73], [1.365, 7.409, 17.328], [9.539, 2.218, 11.147], [8.821, 9.131, 5.721], [3.919, 3.954, 6.15], [5.776, 3.847, 8.198], [0.394, 7.495, 6.053], [2.238, 0.575, 7.406], [6.264, 9.827, 5.538], [5.891, 0.082, 11.342], [7.304, 8.705, 6.166], [3.117, 1.532, 11.318], [0.792, 5.763, 9.418], [8.35, 8.456, 14.316], [8.839, 0.095, 9.699], [6.53, 5.808, 10.163], [2.846, 8.119, 10.43], [2.743, 3.479, 13.585], [7.601, 5.665, 6.248], [6.919, 4.729, 9.002], [8.696, 0.828, 11.152], [6.054, 9.808, 12.788], [7.612, 5.646, 7.871], [4.106, 5.802, 10.647], [9.173, 5.46, 5.802], [9.147, 10.326, 12.296], [2.057, 3.175, 7.789], [10.387, 9.056, 6.209], [0.748, 9.672, 10.153], [5.102, 0.3, 6.194], [5.508, 5.661, 11.418], [5.566, 8.991, 8.544], [2.355, 5.997, 8.95], [1.287, 8.334, 10.844], [9.301, 3.744, 10.674], [7.103, 7.134, 5.711], [5.307, 6.682, 12.698], [1.957, 2.213, 5.376], [7.446, 4.232, 12.942], [1.336, 4.87, 5.892], [5.758, 9.534, 10.085], [6.019, 4.301, 12.126], [2.819, 2.966, 12.052], [0.206, 4.444, 10.193], [2.822, 1.654, 9.758], [7.113, 1.116, 11.194], [5.221, 10.01, 16.902], [6.32, 8.731, 15.742], [8.83, 6.976, 19.87], [2.039, 6.687, 22.001], [5.879, 9.249, 18.752], [8.898, 1.341, 19.951], [9.038, 5.321, 23.477], [10.789, 4.022, 23.106], [5.541, 1.438, 22.004], [5.541, 5.318, 23.473], [10.814, 7.652, 19.159], [4.112, 6.396, 17.919], [0.768, 2.24, 16.206], [10.659, 0.521, 19.082], [7.287, 9.27, 23.103], [7.292, 4.025, 23.104], [9.328, 6.17, 15.928], [7.262, 2.46, 19.206], [7.287, 7.798, 21.711], [10.637, 2.403, 18.222], [2.038, 1.436, 22.005], [2.258, 6.994, 19.85], [2.038, 8.127, 23.526], [9.037, 0.069, 23.48], [2.224, 5.487, 17.883], [4.091, 7.822, 19.292], [10.787, 9.272, 23.104], [3.79, 2.547, 21.719], [10.789, 2.548, 21.718], [9.036, 8.127, 23.523], [5.542, 2.878, 23.53], [6.998, 6.247, 17.308], [10.952, 0.254, 17.064], [8.527, 4.062, 19.46], [7.619, 1.72, 17.505], [5.535, 0.068, 23.476], [10.789, 7.798, 21.714], [3.789, 7.799, 21.714], [1.053, 8.667, 14.945], [9.038, 6.686, 21.998], [3.515, 2.303, 19.059], [5.289, 6.203, 15.292], [5.538, 6.686, 21.999], [3.79, 4.022, 23.106], [2.024, 1.339, 19.873], [2.039, 5.317, 23.474], [3.494, 9.989, 15.68], [7.342, 5.672, 19.237], [6.036, 4.203, 18.617], [2.446, 3.995, 19.248], [7.562, 6.887, 15.318], [5.978, 3.534, 16.008], [9.04, 2.879, 23.53], [4.824, 1.431, 17.578], [10.786, 5.269, 21.518], [5.96, 0.787, 15.352], [9.039, 1.435, 22.005], [5.445, 1.829, 19.938], [2.038, 2.876, 23.533], [3.781, 0.02, 21.519], [3.766, 4.214, 16.811], [3.789, 5.271, 21.519], [10.784, 0.02, 21.52], [1.852, 9.298, 16.852], [5.538, 8.126, 23.527], [7.286, 0.02, 21.519], [7.663, 2.215, 15.525], [2.626, 2.092, 17.068], [2.036, 0.067, 23.478], [7.29, 5.27, 21.516], [7.292, 2.549, 21.716], [3.787, 9.273, 23.104], [0.962, 0.865, 14.68], [9.427, 9.294, 19.005], [7.47, 2.811, 13.647], [5.412, 5.105, 16.945], [10.641, 3.876, 19.651], [2.299, 0.361, 12.076], [7.561, 5.434, 14.027], [7.59, 9.108, 19.791], [4.348, 2.512, 16.133], [0.761, 6.13, 13.991], [10.852, 5.679, 18.756], [9.489, 3.221, 15.607], [7.007, 9.851, 14.372], [8.438, 0.451, 14.96], [3.621, 2.293, 14.41], [10.061, 9.952, 14.029], [3.638, 9.12, 17.869], [10.421, 4.947, 15.206], [5.761, 6.847, 19.941], [2.836, 0.288, 13.97], [1.085, 4.53, 16.529], [1.391, 9.372, 18.958]]}, "run_times": ["melt and quench of 2 cells with the learned potential PET-MAD, 64 runs (166 atoms): 2,006 to 6,057 s each on 4 vCPUs (AMD EPYC, Intel Xeon).", "r²SCAN relaxation, 127 runs (166 atoms): 87 to 971 s each on 16 vCPUs (AMD EPYC, Intel Xeon).", "HSE06 single point, 4 runs (166 atoms): 554 to 1,938 s each on 16 vCPUs (AMD EPYC, Intel Xeon)."]}